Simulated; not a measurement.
{"formula": "YAgSe2", "space_group": "P-42_1m", "property": "surface energy and band edges", "of": {"face": "(1 1 0)", "termination": "half a plane of Ag, with Se at 0.46 Å beneath it as cut"}, "method": {"name": "r²SCAN on a slab, with HSE06 for the band edges that are marked so", "program": "dft", "known_error": "In our tests on ten faces, ionisation energies were on average 0.4 eV off in HSE06 and 0.8 in r²SCAN, and up to 1.1 and 1.7 too low (MgO), and seven faces' affinities 0.3 and 0.4 eV off on average, and up to 0.9 and 1.2; the surface energy is untested."}, "notes": ["The cut leaves half of one plane on each side, and a face that ends in a whole plane can have very different values.", "The cut breaks 9.7 Ag–Se (2.71 Å) and 4.9 Y–Se (2.87 Å) bonds per nm², for the two new faces together.", "The slab is bare and stoichiometric. A learned potential (PET-OMat) chose its cut and starting positions, from which r²SCAN relaxed it, with its middle held. A reconstruction may have been missed.", "The remaining notes are on the crystal's structure and ground state.", "r²SCAN puts Cu's and Ag's filled d levels too high, so such a compound's gap is typically 0.6 to 1.1 eV too narrow, and can close."], "caution": "Some of these results are doubtful; see the notes after them.", "values": {"surface_energy_J_per_m2": 0.62, "ionisation_energy_eV": 5.6, "electron_affinity_eV": 4.24, "ionisation_energy_hse06_eV": 5.87, "electron_affinity_hse06_eV": 4.05, "gap_at_face_eV": 1.36, "tensile_surface_stress_averaged_over_directions_N_per_m": -0.1, "outer_atoms_move_out_from_slab_middle_A": {"Ag": -0.94}}, "structure": {"cell": {"a": 6.781, "c": 4.281}, "sites": [["Ag", "2a", 0, 0, 0], ["Y", "2c", 0, 0.5, 0.2171], ["Se", "4e", 0.2015, 0.7015, 0.7245]], "relaxed_in": "r²SCAN", "starting_structure": "a calculated one from the Alexandria database", "slab": {"atoms": 40, "thickness_A": 24.0, "surface_cell": {"a": 4.28, "b": 9.59, "gamma": 90.0}}}, "ground_state": {"method": "r²SCAN", "program": "dft", "energy_above_hull_meV_per_atom": 0, "magnetic_order": "none"}, "notes_on_the_results": {"notes": ["Relaxing forms new Ag–Se bonds of 2.63 Å in place of severed ones.", "It moves Ag atoms by up to 1.6 Å, so the values are of a face that has rearranged, and may no longer end as it was cut."]}, "run_times": {"this_property": ["The learned potential PET-OMat, first guess at the structure, which DFT may not use (8 atoms): 10 s on 4 vCPUs (AMD EPYC).", "The learned potential PET-OMat, screening and relaxations of candidate slabs, 3 runs (at most 128 atoms): from 46 s (1 face) to 3.5 min (12 faces) on 16 vCPUs (AMD EPYC), summing to 5.3 min.", "r²SCAN relaxation in a fixed cell, 6 runs (cell with vacuum): from 14 s (24 atoms, 9 k-points, 4 steps) to 78 s (40 atoms, 8 k-points, 6 steps) on 16 vCPUs (Intel Xeon), summing to 3.3 min.", "r²SCAN single point, 11 runs: from 7 s (8 atoms, 60 k-points) to 74 s (24 atoms, 15 k-points, cell with vacuum) on 4 vCPUs (Intel Xeon), summing to 4.4 min.", "r²SCAN single point (40 atoms, 15 k-points, cell with vacuum): 63 s on 16 vCPUs (Intel Xeon).", "r²SCAN single point with band energies, 3 runs (cell with vacuum): from 34 s (40 atoms, 9 k-points, bands at 10 k-points) to 65 s (24 atoms, 15 k-points, bands at 26 k-points) on 16 vCPUs, summing to 2.5 min.", "r²SCAN single point with band energies, 2 runs (8 atoms, bands at 1 k-point): 8 s (108 k-points) and 8 s (45 k-points) on 4 vCPUs (Intel Xeon).", "HSE06 single point with band energies (8 atoms, 108 k-points, bands at 3 k-points): 40 s on 16 vCPUs (AMD EPYC).", "HSE06 single point, 3 runs (cell with vacuum): from 34 s (16 atoms, 6 k-points) to 2.0 min (24 atoms, 6 k-points) on 16 vCPUs (Intel Xeon), summing to 3.4 min.", "Together these used 4.6 vCPU-hours.", "These runs were for 3 cuts of its faces together."]}}